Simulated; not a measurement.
{"formula": "MgZnO2", "space_group": "R-3m", "property": "quasiparticle band gap", "method": {"name": "G₀W₀ from r²SCAN with the DFT code's correction for the incomplete basis and the self-energy's off-diagonal terms, without phonons or spin–orbit coupling, but for the values that name the coupling", "program": "The DFT code, with the basis correction and the off-diagonal terms from", "known_error": "In our tests on 8 compounds of Zn, G₀W₀ from r²SCAN with the basis correction and the self-energy's diagonal alone missed 4 measured band gaps by 0.3 eV on average (by 11% in the median) and by 0.6 at worst, and was too wide in 3 and too narrow in 1. It lay from 0.13 eV below to 1.20 eV above the 4 measured optical gaps, which excitons can lower, and differed from them by 18% in the median. Spin–orbit coupling was included in those tests. This record also has the off-diagonal terms, which usually narrow the gaps of Zn's oxides. With them and with spin–orbit coupling, in 3 compounds of Zn, G₀W₀ from r²SCAN missed 3 measured band gaps by 0.2 eV on average (by 9% in the median) and by 0.3 at worst, and was too wide in 2 and too narrow in 1."}, "notes": ["For the gap with spin–orbit coupling, each band edge is moved as the coupling moves it in r²SCAN.", "Excitons absorb light below this gap: by some tens of meV in a covalent semiconductor, by up to several tenths of an eV in an oxide, and by 1 to 4 eV where molecular ions or separate groups, such as NO₂⁻ or VO₄³⁻, hold them.", "Coordinates of k are in the reciprocal axes of the conventional cell."], "values": {"band_gap_eV": 5.44, "gap_type": "indirect", "valence_top_at": "zone-boundary point k = (0, 0, 1.5)", "conduction_bottom_at": "Γ", "least_direct_gap_eV": 5.81, "least_direct_gap_at": "Γ", "numerical_error_eV": 0.25, "quasiparticle_weight_at_valence_top": 0.79, "quasiparticle_weight_at_conduction_bottom": 0.84, "gap_between_the_same_states_in_r²SCAN_eV": 3.38, "gap_between_the_same_states_with_bare_exchange_eV": 13.4, "band_gap_with_spin_orbit_eV": 5.43, "least_direct_gap_with_spin_orbit_eV": 5.81}, "measured": ["Measured on Mg0.5Zn0.5O (alloy): band gap 4.5 eV (film, metastable solid solution).", "Measured on MgZnO2 (alloy, P63mc): band gap 4.5 eV (film)."], "structure": {"cell": {"a": 3.001, "c": 14.626}, "sites": [["Mg", "3a", 0, 0, 0], ["Zn", "3b", 0, 0, 0.5], ["O", "6c", 0, 0, 0.2523]], "relaxed_in": "r²SCAN", "starting_structure": "a calculated one from the Alexandria database"}, "ground_state": {"method": "r²SCAN", "program": "dft", "energy_above_hull_meV_per_atom": 50, "band_gap_eV": 3.38, "magnetic_order": "none"}, "notes_on_the_results": {"notes": ["On 256 k-points, with the screening and the empty bands cut off at 100 eV, G₀W₀'s gap is an unconverged 4.99 eV between the two states that form the edges with the basis correction, but before the bands mix. Extrapolating the mesh, from 128 and 256 points, changes that by 0.00 eV. The DFT code's own correction for the incomplete basis, taken from two further runs on that finer mesh, one without it and one with it and with the program's own choice of bands and screening cutoff, changes it by +0.53 eV. The self-energy's off-diagonal terms, which let the bands mix, are from one more run on that mesh, and change the gap by −0.09 eV. The numerical error is about ±0.25 eV, mostly from the basis. The basis's share of that error isn't measured for this crystal, but is taken as 40% of the correction, and at least 0.25 eV. That of the mixing isn't estimated, and is left out.", "Where r²SCAN mixes Zn's filled 3d levels into the valence top, the off-diagonal terms can undo part of that and raise the top, though no second code has checked by how much.", "The weights Z, the gaps between the same states and any remark on the bands' order are for the states before they mix.", "The compact d levels of Zn converge very slowly with the basis in GW, so where they form a band edge, the gap rests on the DFT code's correction for that basis, and may be off by a few tenths of an eV. Its accuracy isn't established for Zn, where the error may be larger.", "Spin–orbit coupling changes r²SCAN's gap by under 0.02 eV.", "The quasiparticle equation is linearised, but for the off-diagonal terms' effect, which is the difference between its roots with and without them. The weights Z are from the runs without the basis correction.", "The DFT code gives the quasiparticle levels and their correction for the basis, and our own scripts extrapolate them in k-points and interpolate them onto a denser mesh of k-points."]}, "run_times": {"this_property": ["G₀W₀@r²SCAN quasiparticle energies with their ground state, 2 runs (4 atoms, 103 bands, 100 eV screening cutoff): 10 s (128 k-points) and 17 s (256 k-points) on 4 vCPUs (AMD EPYC).", "r²SCAN single point with band energies (4 atoms, 256 k-points, bands at 31 k-points): 5 s on 4 vCPUs (AMD EPYC).", "G₀W₀@r²SCAN quasiparticle energies without the basis correction, with their ground state (4 atoms, 256 k-points, 103 bands, 100 eV screening cutoff): 32 s on 4 vCPUs (Intel Xeon).", "G₀W₀@r²SCAN quasiparticle energies with the basis correction, with their ground state (4 atoms, 256 k-points, 86 bands, 100 eV screening cutoff): 33 s on 4 vCPUs (Intel Xeon).", "G₀W₀@r²SCAN quasiparticle energies with the basis correction and off-diagonal terms, with their ground state (4 atoms, 256 k-points, 86 bands, 100 eV screening cutoff): 33 s on 4 vCPUs (Intel Xeon).", "r²SCAN+SOC single point with band energies (4 atoms, 256 k-points, with a search for the band edges over many further k-points): 8 s on 4 vCPUs (AMD EPYC).", "Together these used 9.2 vCPU-minutes."]}}